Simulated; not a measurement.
{"formula": "MnFeP2", "space_group": "Pmn2_1", "property": "magnetic ground state among collinear orders", "method": {"name": "r²SCAN", "program": "dft", "known_error": "On metals of V to Ni other than oxides and halides in our tests, it told rightly whether a magnet has a net moment or is an antiferromagnet in 82 of 96, made strong magnets' net moments 14% too large on average, and gave moments to 13 of 22 that have no magnetic order. Its competing phases and elements may have used any of our builds. Put on one zero, their energies agreed within 0.13 meV per atom in nine of ten, but about one magnetic run in fifty ended in another state."}, "notes": ["The moments are spins alone, and a site's is that within a sphere whose radius is about 0.4 of its atom's shortest bond.", "A label such as P1 counts that element's sites, in the structure's order.", "Moments that are too large can reverse the polarisation's sign, as they do in iron.", "r²SCAN puts the magnetic metals Cr, Fe and Co too low in energy beside many of their compounds, so one that has been made can seem unstable, most of all where that element is among its competing phases.", "In our tests r²SCAN made most magnetic metals' net moments too large, a few by over half. A weak moment can be several times too large, and even a large one may not be real."], "caution": "Some of these results are doubtful; see the notes after them.", "structure": {"cell": {"a": 3.167, "b": 5.244, "c": 5.841}, "sites": [["Mn", "2a", 0, 0.2427, 0], ["Fe", "2a", 0, 0.7452, 0.0967], ["P", "2a", 0, 0.0569, 0.3692], ["P", "2a", 0, 0.5527, 0.7295]], "relaxed_in": "r²SCAN", "starting_structure": "a calculated one from the Open Quantum Materials Database"}, "values": {"magnetic_order": "ferrimagnetic", "kind_of_order_is_decided_in_this_method": true, "net_moment_μB_per_formula_unit": 1.05, "magnetisation_T": 0.25, "site_moments_μB": {"Mn": 2.34, "Fe": -1.33, "P1": -0.05, "P2": -0.04}, "spin_polarisation_at_fermi_level_percent": -88, "list_of_orders": [{"order": "the ground state's order (spins opposed in all of the Fe–Mn pairs at 2.67 Å, all at 2.70 Å and all at 2.84 Å)", "energy_meV_per_magnetic_atom": -74}, {"order": "spins opposed in all of the Fe–Mn pairs at 2.67 Å, none at 2.70 Å and all at 2.84 Å", "energy_meV_per_magnetic_atom": -49}, {"order": "spins opposed in all of the Fe–Mn pairs at 2.67 Å, all at 2.70 Å and none at 2.84 Å", "energy_meV_per_magnetic_atom": -48}, {"order": "spins opposed in none of the Fe–Mn pairs at 2.67 Å, all at 2.70 Å and all at 2.84 Å", "energy_meV_per_magnetic_atom": -24}, {"order": "parallel spins", "energy_meV_per_magnetic_atom": 0}]}, "ground_state": {"method": "r²SCAN", "program": "dft", "energy_above_hull_meV_per_atom": 42}, "notes_on_the_results": {"notes": ["By their coarse meshes of k-points, the list's energies can be several meV off.", "The polarisation is averaged over about 0.1 eV, and is negative since it favours the minority spin.", "Another structure of this formula, one from the Materials Project in space group Pmc2_1, lies 38 meV per atom below the crystal.", "Spins are opposed in all of the Fe–Mn pairs at 2.67 Å and in all at 2.70 Å.", "This is the lowest state found from 32 collinear starts. The list's distances and energies, per Mn or Fe atom, are from rougher runs with fewer k-points, on one structure close to the final one. With the two compared states relaxed and with the full k-points, this state lies 39 meV per Mn or Fe atom below parallel spins. The list leaves out further states, from −22 up."]}}